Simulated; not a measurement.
{"formula": "Sc5InGa4", "space_group": "P4/mmm", "property": "magnetic ground state among collinear orders", "method": {"name": "r²SCAN", "program": "dft", "known_error": "On metals with no moment on V to Ni or in an f shell in our tests, it told rightly whether a magnet has a net moment or is an antiferromagnet in 4 of 7, gave moments to 7 of 18 that have no magnetic order, and made weak magnets' moments several times too large. Its competing phases and elements may have used any of our builds. Put on one zero, their energies agreed within 0.13 meV per atom in nine of ten, but about one magnetic run in fifty ended in another state."}, "notes": ["The moments are spins alone, and a site's is that within a sphere whose radius is about 0.4 of its atom's shortest bond.", "A label such as Sc3 counts that element's sites, in the structure's order."], "caution": "Some of these results are doubtful; see the notes after them.", "values": {"magnetic_order": "antiferromagnetic", "kind_of_order_is_decided_in_this_method": true, "net_moment_μB_per_formula_unit": 0.0, "site_moments_μB": {"Sc3": [0.23, -0.23]}, "list_of_orders": [{"order": "the ground state's order (spins opposed in all of the Sc3–Sc3 pairs at 3.99 Å and all at 13.52 Å)", "energy_meV_per_magnetic_atom": -5.6}, {"order": "spins opposed in all of the Sc3–Sc3 pairs at 3.99 Å and none at 13.52 Å", "energy_meV_per_magnetic_atom": -4.8}, {"order": "no moments", "energy_meV_per_magnetic_atom": 0}]}, "structure": {"cell": {"a": 3.328, "c": 17.512}, "sites": [["Sc", "1a", 0, 0, 0], ["Sc", "2g", 0, 0, 0.1918], ["Sc", "2g", 0, 0, 0.386], ["In", "1d", 0.5, 0.5, 0.5], ["Ga", "2h", 0.5, 0.5, 0.0957], ["Ga", "2h", 0.5, 0.5, 0.2892]], "relaxed_in": "r²SCAN", "starting_structure": "a calculated one from the Alexandria database"}, "ground_state": {"method": "r²SCAN", "program": "dft", "energy_above_hull_meV_per_atom": 53}, "notes_on_the_results": {"notes": ["By their coarse meshes of k-points, the list's energies can be several meV off.", "Spins are parallel out to 3.33 Å, and opposed in all of the Sc3–Sc3 pairs at 3.99 Å and in none at 4.71 Å. The spins form alternating (001) layers, 4.0 to 13.5 Å apart. Only some starts reach its moments, and DFT often gives such a metal moments that the real one lacks, so this one's may not be real.", "This is the lowest state found from 14 collinear starts. The list's distances and energies, per magnetic atom, are from rougher runs with fewer k-points, on the structure relaxed from parallel spins. With the full k-points, and relaxed only where that promised a gain, this state lies 5.1 meV per magnetic atom below the state without moments. Relaxing this order promised next to no gain, so its structure is the one to which the parallel start relaxed. The atoms that count as magnetic here are 2/5 of the Sc."]}}